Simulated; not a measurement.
{"formula": "C10H8N14Zn", "space_group": "P-1", "property": "Bader charges", "method": {"name": "r²SCAN+rVV10, with Bader's analysis of the density", "program": "our DFT code", "known_error": "In our tests on over 100 crystals, our DFT code's and VASP's mean charges of an element differed by 0.01 e in the median, and by about 0.3 e at most, in perchlorates, where our DFT code's match a calculation with all the electrons."}, "notes": ["Sites are numbered by element in the order of the structure's list, and are given only where an element's atoms differ by 0.05 e or more.", "A Bader charge is not an oxidation state: in a salt it's usually smaller, and in an alloy it also counts how the atoms share the space.", "Our own script averages the atoms' charges, and gives any maximum of the density on a bond between two like atoms of a non-metal or metalloid to those atoms.", "The remaining notes are on the crystal's structure and ground state.", "r²SCAN makes azides too stable beside N₂. So an azide can seem stable though the real one would release energy by giving off N₂.", "The gap in r²SCAN+rVV10 is typically 20 to 30% too narrow, by our tests."], "values": {"mean_charges_e": {"Zn": 1.34, "C": 0.3, "N": -0.37, "H": 0.1}, "charges_of_unlike_sites_e": {"C1": 0.01, "C2": 0.55, "C3": 0.39, "C4": -0.01, "C5": 0.56, "C6": 0.55, "C7": 0.55, "C8": 0.01, "C9": 0.01, "C10": 0.39, "N1": -0.42, "N2": -0.23, "N3": -0.1, "N4": -0.47, "N5": -0.15, "N6": 0.16, "N7": -1.33, "N8": -1.34, "N9": -0.27, "N10": -0.28, "N11": -0.46, "N12": -0.16, "N13": 0.13, "N14": -0.23}, "mean_basin_volumes_Å3": {"Zn": 9.2, "C": 10.6, "N": 13.6, "H": 5.7}}, "structure": {"cell": {"a": 8.083, "b": 8.125, "c": 11.707, "alpha": 109.82, "beta": 90.24, "gamma": 99.67}, "sites": [["Zn", "2i", 0.2007, 0.0178, 0.4808], ["C", "2i", 0.1561, 0.0573, 0.1217], ["C", "2i", 0.1666, 0.0018, 0.2202], ["C", "2i", 0.1698, 0.2388, 0.1427], ["C", "2i", 0.1951, 0.3576, 0.2627], ["C", "2i", 0.2036, 0.2883, 0.3549], ["C", "2i", 0.2583, 0.7466, 0.5963], ["C", "2i", 0.2909, 0.0285, 0.7372], ["C", "2i", 0.3177, 0.6792, 0.6787], ["C", "2i", 0.3505, 0.9744, 0.8268], ["C", "2i", 0.3649, 0.7966, 0.797], ["N", "2i", 0.026, 0.1765, 0.5803], ["N", "2i", 0.0559, 0.2924, 0.6773], ["N", "2i", 0.0852, 0.4051, 0.7705], ["N", "2i", 0.1599, 0.2882, 0.0397], ["N", "2i", 0.1734, 0.4476, 0.0534], ["N", "2i", 0.1847, 0.5855, 0.0492], ["N", "2i", 0.1892, 0.1143, 0.3354], ["N", "2i", 0.2465, 0.918, 0.6231], ["N", "2i", 0.3466, 0.8274, 0.3639], ["N", "2i", 0.4089, 0.2387, 0.5658], ["N", "2i", 0.4279, 0.7479, 0.8901], ["N", "2i", 0.4419, 0.5919, 0.8681], ["N", "2i", 0.464, 0.4561, 0.8632], ["N", "2i", 0.469, 0.7959, 0.3998], ["H", "2i", 0.1386, 0.9615, 0.0302], ["H", "2i", 0.1586, 0.8623, 0.2069], ["H", "2i", 0.208, 0.5, 0.2833], ["H", "2i", 0.2235, 0.3741, 0.4494], ["H", "2i", 0.2189, 0.662, 0.5034], ["H", "2i", 0.2805, 0.1662, 0.7567], ["H", "2i", 0.3288, 0.5402, 0.6515], ["H", "2i", 0.388, 0.0683, 0.9174]], "relaxed_in": "r²SCAN+rVV10", "starting_structure": "a measured one from the Crystallography Open Database"}, "ground_state": {"method": "r²SCAN+rVV10", "program": "our DFT code", "energy_above_hull_meV_per_atom": 377, "magnetic_order": "none"}, "run_times": {"this_property": ["Our DFT code, r²SCAN+rVV10 single point with Bader charges (66 atoms, 72 k-points): 56 s on 16 vCPUs (AMD EPYC)."]}}